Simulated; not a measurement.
{"series": "Capture at the (+3/+2) level of interstitial Ir, in several hosts", "what_changes": "the host", "about": "These values are gathered from the members' own records, and the series may have further members that aren't given here. A pair of members is compared in the methods that have both. The methods disagree on it if two put it in opposite orders, each by more than any stated margin, and it's otherwise too close to tell if one is within that margin. Signs are counted likewise. A percentage is null where the mean size is within the margin. Agreement between methods doesn't show that they're right.", "quantities": [{"quantity": "the level above the valence band, in eV", "methods_and_checks": ["DFT, in supercells of 120 to 224 sites, with the screened hybrid HSE06, r²SCAN with 1/ε∞ of exact exchange (DD-r²SCAN), the middle-range hybrid HISS and plain r²SCAN. Each has its own band edges and its own curves, along the line between the two charges' minima. A small v is a vacancy. HSE06's levels passed their lab check, missing 55 measured ones, mostly in Si, Ge and GaN, by 0.13 eV on average (10% of the gap), while HISS's and r²SCAN's failed it. HSE06's differences within a host missed by 0.14 eV, nearly their own mean size, its only three in oxides were about 0.4 eV too shallow, and no gate oxide or silicon nitride was checked."], "members": [{"member": "Ir_i in 4H-SiC", "note": "+2 is never the stable charge. Its own record has further notes.", "HSE06": 1.29, "DD-r²SCAN": 1.38, "HISS": 1.56, "r²SCAN": 0.91}, {"member": "Ir_i in monoclinic HfO₂", "note": "Its own record has further notes.", "HSE06": 1.93, "DD-r²SCAN": 2.22, "HISS": 2.44, "r²SCAN": 1.14}, {"member": "Ir_i in β-Si₃N₄", "note": "Its own record has further notes. It's outside the gap in r²SCAN.", "HSE06": 0.56, "DD-r²SCAN": 0.88, "HISS": 0.87, "r²SCAN": 0.0}, {"member": "Ir_i in α-quartz SiO₂", "note": "Its own record has further notes. It's outside the gap in r²SCAN.", "HSE06": 0.34, "DD-r²SCAN": 1.65, "HISS": 0.91, "r²SCAN": -0.49}], "agreement": {"margin": 0.03, "all methods": {"on_each_member's_sign": {"agree": 2, "disagree": 1, "too_close_to_tell": 1}, "on_each_pair's_order": {"agree": 4, "disagree": 2}}, "DD-r²SCAN against HSE06": {"on_each_member's_sign": {"agree": 4, "disagree": 0}, "on_each_pair's_order": {"agree": 4, "disagree": 2}, "mean_difference": 0.502, "mean_absolute_difference_as_percent_of_the_mean_size": 48.8, "mean_absolute_difference_in_changes_between_members_as_percent_of_their_mean_size": 67.1}, "HISS against HSE06": {"on_each_member's_sign": {"agree": 4, "disagree": 0}, "on_each_pair's_order": {"agree": 5, "disagree": 1}, "mean_difference": 0.415, "mean_absolute_difference_as_percent_of_the_mean_size": 40.3, "mean_absolute_difference_in_changes_between_members_as_percent_of_their_mean_size": 20.0}, "r²SCAN against HSE06": {"on_each_member's_sign": {"agree": 2, "disagree": 1, "too_close_to_tell": 1}, "on_each_pair's_order": {"agree": 6, "disagree": 0}, "mean_difference": -0.64, "mean_absolute_difference_as_percent_of_the_mean_size": 62.1, "mean_absolute_difference_in_changes_between_members_as_percent_of_their_mean_size": 28.7}}}, {"quantity": "the mean of the two charges' relaxation energies, in eV", "methods_and_checks": ["DFT, in supercells of 120 to 224 sites, with the screened hybrid HSE06, r²SCAN with 1/ε∞ of exact exchange (DD-r²SCAN), the middle-range hybrid HISS and plain r²SCAN. Each has its own band edges and its own curves, along the line between the two charges' minima. A small v is a vacancy. These missed their lab check: 20 in HSE06, mostly in GaN, were too large by 0.17 eV on average (53% of their mean), as an offset and not a factor, though changes within a host were good to 28%."], "members": [{"member": "Ir_i in 4H-SiC", "note": "+2 is never the stable charge. Its own record has further notes.", "HSE06": 0.43, "DD-r²SCAN": 0.47, "HISS": 0.52, "r²SCAN": 0.4}, {"member": "Ir_i in monoclinic HfO₂", "note": "Its own record has further notes.", "HSE06": 2.22, "DD-r²SCAN": 2.32, "HISS": 2.43, "r²SCAN": 1.98}, {"member": "Ir_i in β-Si₃N₄", "note": "Its own record has further notes.", "HSE06": 1.16, "DD-r²SCAN": 1.19, "HISS": 1.25, "r²SCAN": 1.04}, {"member": "Ir_i in α-quartz SiO₂", "note": "Its own record has further notes.", "HSE06": 1.67, "DD-r²SCAN": 1.82, "r²SCAN": 1.47}]}, {"quantity": "the classical barrier to capturing an electron, in eV, where the level is in the gap and the curves give one under 2.5", "methods_and_checks": ["DFT, in supercells of 120 to 224 sites, with the screened hybrid HSE06, r²SCAN with 1/ε∞ of exact exchange (DD-r²SCAN), the middle-range hybrid HISS and plain r²SCAN. Each has its own band edges and its own curves, along the line between the two charges' minima. A small v is a vacancy. These missed their lab check: half of 16 in HSE06 were 0.12 to 2.3 eV where the measured activation energy is under 0.09, so a high one doesn't show that the real capture is slow."], "members": [{"member": "Ir_i in 4H-SiC", "note": "+2 is never the stable charge. Its own record has further notes. HSE06's, HISS's and r²SCAN's rest on an extended curve."}, {"member": "Ir_i in monoclinic HfO₂", "note": "Its own record has further notes. HSE06's, DD-r²SCAN's, HISS's and r²SCAN's rest on an extended curve."}, {"member": "Ir_i in β-Si₃N₄", "note": "Its own record has further notes. HSE06's is over 2.5."}, {"member": "Ir_i in α-quartz SiO₂", "note": "Its own record has further notes. HSE06's is over 2.5."}]}, {"quantity": "the classical barrier to capturing a hole, in eV, where the level is in the gap and the curves give one under 2.5", "methods_and_checks": ["DFT, in supercells of 120 to 224 sites, with the screened hybrid HSE06, r²SCAN with 1/ε∞ of exact exchange (DD-r²SCAN), the middle-range hybrid HISS and plain r²SCAN. Each has its own band edges and its own curves, along the line between the two charges' minima. A small v is a vacancy. These missed their lab check: half of 16 in HSE06 were 0.12 to 2.3 eV where the measured activation energy is under 0.09, so a high one doesn't show that the real capture is slow."], "members": [{"member": "Ir_i in 4H-SiC", "note": "+2 is never the stable charge. Its own record has further notes.", "r²SCAN": 0.07}, {"member": "Ir_i in monoclinic HfO₂", "note": "Its own record has further notes. DD-r²SCAN's rests on an extended curve.", "HSE06": 0.0, "DD-r²SCAN": 0.02, "HISS": 0.05, "r²SCAN": 0.07}, {"member": "Ir_i in β-Si₃N₄", "note": "Its own record has further notes.", "HSE06": 0.08, "DD-r²SCAN": 0.02, "HISS": 0.03}, {"member": "Ir_i in α-quartz SiO₂", "note": "Its own record has further notes.", "DD-r²SCAN": 0.0}]}]}